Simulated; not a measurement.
{"formula": "Sr2FeScO5", "space_group": "Cmc2_1", "property": "magnetic ground state among collinear orders", "method": {"name": "r²SCAN+U (U = 2.5 eV on Fe)", "program": "dft", "known_error": "On oxides and halides with a U in our tests, it told rightly whether a magnet has a net moment or is an antiferromagnet in 158 of 184, missed measured ordered moments by 0.3 μB on average, and gave an order to 10 of 11 that really have none. Its competing phases and elements may have used one too. Put on one zero, their energies agreed within 0.13 meV per atom in nine of ten, but about one magnetic run in fifty ended in another state."}, "notes": ["The moments are spins alone, and a site's is that within a sphere whose radius is about 0.4 of its atom's shortest bond.", "A label such as O4 counts that element's sites, in the structure's order.", "In our tests on oxides, the gap in r²SCAN with a U missed measured ones by 0.5 eV on average, and was about as often too wide as too narrow."], "caution": "Some of these results are doubtful; see the notes after them.", "structure": {"cell": {"a": 3.279, "b": 13.932, "c": 10.551}, "sites": [["Sr", "4a", 0, 0.1182, 0], ["Sr", "4a", 0, 0.135, 0.4235], ["Fe", "4a", 0, 0.4924, 0.2361], ["Sc", "4a", 0, 0.2176, 0.7027], ["O", "4a", 0, 0.0567, 0.6726], ["O", "4a", 0, 0.2853, 0.0714], ["O", "4a", 0, 0.2986, 0.3311], ["O", "4a", 0, 0.3712, 0.7008], ["O", "4a", 0, 0.4991, 0.9124]], "relaxed_in": "r²SCAN+U (U = 2.5 eV on Fe)", "starting_structure": "a calculated one from the Alexandria database"}, "values": {"magnetic_order": "antiferromagnetic", "kind_of_order_is_decided_in_this_method": true, "net_moment_μB_per_formula_unit": 0.0, "site_moments_μB": {"Fe": [3.72, -3.72], "O4": [0.17, -0.17], "O5": [0.2, -0.2]}, "list_of_orders": [{"order": "the ground state's order (spins opposed in all of the Fe–Fe pairs at 3.29 Å, none at 5.29 Å and half at 7.15 Å)", "energy_meV_per_magnetic_atom": -90}, {"order": "spins opposed in all of the Fe–Fe pairs at 3.29 Å, half at 5.29 Å and half at 7.15 Å", "energy_meV_per_magnetic_atom": -89}, {"order": "spins opposed in all of the Fe–Fe pairs at 3.29 Å, all at 5.29 Å and half at 7.15 Å", "energy_meV_per_magnetic_atom": -89}, {"order": "spins opposed in half of the Fe–Fe pairs at 3.29 Å, all at 5.29 Å and 3/4 at 7.15 Å", "energy_meV_per_magnetic_atom": -47}, {"order": "parallel spins", "energy_meV_per_magnetic_atom": 0}]}, "ground_state": {"method": "r²SCAN+U", "program": "dft", "energy_above_hull_meV_per_atom": 49}, "notes_on_the_results": {"notes": ["By their coarse meshes of k-points, the list's energies can be several meV off.", "The crystal's relaxation moved far from the starting structure.", "Spins are opposed in all of the Fe–Fe pairs at 3.28 Å. The spins form alternating (110) layers, 3.2 Å apart.", "This is the lowest state found from 11 collinear starts. The list's distances and energies, per Fe, are from rougher runs with fewer k-points, on the structure relaxed from parallel spins. With the two compared states relaxed and with the full k-points, this state lies 96 meV per Fe below parallel spins. The list leaves out further states, from −3.4 up."]}}